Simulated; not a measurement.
{"property": "adsorption energy", "adsorbate": "isobutene", "adsorbate_name": "isobutene", "adsorbate_formula": "C4H8", "surface": "α-cristobalite SiO₂(101) with 4.9 single silanols per nm²", "series": ["Adsorption of isobutene on the metals, nitrides and oxides that meet in selective deposition, changing the surface"], "definition": "The energy of the slab with one adsorbate, less those of the relaxed clean slab and the free adsorbate, so that a negative one means binding. It has no zero-point, thermal or spin–orbit term.", "method": "Plane-wave PAW DFT, with a dipole correction and Gaussian smearing of 0.01 eV, extrapolated to none. r²SCAN+rVV10 relaxed the slabs at a cutoff of 570 eV with the Γ point. rev-vdW-DF2, RPBE-D3, HSE06-D3 and ωB97M-V are self-consistent single points on those structures, at 510 eV (570 for ωB97M-V). D3 is the dftd3 library's, with zero damping for RPBE and Becke–Johnson damping for HSE06. The free adsorbate is in a box, at Γ, relaxed from a conformer that the learned potential OrbMol chose. The DFT code's cutoffs are the middle of a smooth edge, and its single points have its search for lower electronic states. The slab's runs have no spin, and that with the adsorbate was tested for a magnetic state.", "slab": "The slab was cut from the bulk crystal, with two sheets of tetrahedra. Its lowest layers are held at the bulk's places, and their cut bonds are capped with H. Its top was annealed with the learned potential PET-MAD-S 1.6, and r²SCAN+rVV10 then chose among several forms. Its cell has 64 O, 32 Si and 16 H, and one adsorbate on one side, which is 0.61 per nm².", "search": "The learned potential PET-MAD with D3 and another learned potential proposed poses from 240 starts and 48 further moves. DFT took a few steps in 10 trials, and went on to relax 5. The search was for the whole molecule, and didn't look for its reactions, whose products may lie much lower. Starts were put in contact, so a barrier may lie between the gas and a structure here.", "known_errors": "Against 14 measured energies of small molecules on hydroxylated silica, r²SCAN+rVV10 failed our check. It missed them by 0.51 eV on average (95% of their mean), mostly binding too strongly, and changes between like cases by 0.30 eV (326%). The other methods' errors in the energies were 83% in rev-vdW-DF2, 78% in RPBE-D3, 101% in HSE06-D3 and 93% in ωB97M-V. All but one of those cases set a powder against the best site of a small patch of glass, which has deep hollows and strained Si. They leave out additions across a Si–O bond, by a rule made after the first results. On quartz, the one crystal, r²SCAN+rVV10's error was 5%. In 76 adsorptions of molecules on silicon and, less often, its oxide and nitride, mostly weak ones, the mean differences from our values corrected to CCSD(T) were 8% (0.05 eV) for r²SCAN+rVV10, 10% for rev-vdW-DF2, 12% for ωB97M-V, 15% for RPBE-D3 and 17% for HSE06-D3. In 70 random cases, two searches that were at least as thorough as this one differed by over 0.05 eV in five (by up to 1.2 eV, or about 50%), and in a sixth only one of them found a minimum with the molecule whole. So a lower structure is missed in a few per cent or more. In 25 cases, 1.3 to 2 times the area moved the energy by 0.02 eV on average (1%), and 0.19 at most. In 27 cases on nine crystalline faces, a slab half as thick again moved it by 0.01 eV on average (1%) and 0.08 at most, but on rutile TiO₂(110) the thickness moved it by up to 0.3 eV (12%).", "adsorption_energy_eV": {"r²SCAN+rVV10": -0.53, "rev-vdW-DF2": -0.49, "RPBE-D3": -0.51, "HSE06-D3": -0.57, "ωB97M-V": -0.52}, "agreement": "The 5 functionals agree on the sign. They span 0.08 eV, or 15% of r²SCAN+rVV10's value.", "log10_of_the_desorption_rate_per_s": {"about": "Only an estimate, which takes the binding energy for the barrier. Its prefactor of 1e16 per second is assumed, and could be off by two or three powers of ten. Each 0.1 eV of error in the energy is about another, and r²SCAN+rVV10 mostly binds too strongly, so the true rate is probably higher, and may lie outside the range. A reaction may come first.", "150 °C": {"r²SCAN+rVV10": 10, "range_over_the_functionals": [9, 10]}, "300 °C": {"r²SCAN+rVV10": 11, "range_over_the_functionals": [11, 12]}}, "in_r²SCAN+rVV10": {"geometry": {"about": "A bond here is a distance within 0.4 Å of the sum of two covalent radii, or 0.3 Å with H.", "binding": "No atom of it is within bonding distance of the surface, and it has no ordinary hydrogen bond.", "pair_that_comes_nearest_to_a_bond_ang": {"adsorbate C to surface H": 2.11}, "height_of_its_lowest_C_over_the_outermost_O_ang": 1.2, "largest_move_in_the_slab_but_for_H_ang": {"O": 0.34}, "shortest_distance_to_its_periodic_images_ang": 8.79}, "parts_of_the_energy_eV": {"straining_the_slab": 0.07, "straining_the_adsorbate": 0.0, "joining_the_two_in_those_shapes": -0.6}, "rVV10's_term_within_the_whole_eV": -0.22, "bader_charges_e": {"net_on_the_adsorbate's_atoms": 0.05}, "dipole_of_the_free_adsorbate_debye": 0.64, "shift_of_the_vacuum_level_on_adsorption_eV": -0.17, "other_relaxed_structures": [{"binding": "It has become C4H9O (with OH from the slab, bonded to the surface's Si). Within the slab 1 Si–O bond opened.", "energy_from_the_same_zero_eV": 0.02}], "structure": {"about": "In Å, from the slab's nearest atom, with z along the outward normal.", "cell_ang": [[12.857, 0.0, 0.0], [-2.052, 12.692, 0.0], [0.0, 0.0, 29.0]], "adsorbate": ["C -0.24 -0.84 1.92", "C -1.46 -1.03 1.41", "C -2.50 0.04 1.41", "C -1.87 -2.33 0.78", "H 0.50 -1.63 1.91", "H 0.04 0.09 2.39", "H -2.82 0.28 0.40", "H -3.40 -0.30 1.94", "H -2.15 0.95 1.89", "H -1.07 -3.07 0.82", "H -2.75 -2.73 1.28", "H -2.16 -2.18 -0.27"], "nearest_atoms_of_the_slab": ["H 0.00 0.00 0.00", "O -3.93 -0.88 -1.78", "O -1.43 -0.74 -2.59", "O -2.80 -4.18 -2.22", "O -0.21 -4.06 -1.77", "O -2.76 1.46 -2.34", "O -1.84 -5.76 -0.44", "O 0.21 0.48 -0.82", "H -5.27 -3.55 -0.38", "Si -2.90 -0.10 -2.75", "O -5.50 -2.62 -0.44", "Si -1.48 -5.05 -1.86", "H -2.40 3.51 -0.45", "Si -5.20 -1.88 -1.86", "O -3.31 3.54 -0.77", "Si 0.08 -0.30 -2.24", "O 0.92 -1.68 -2.25", "Si -3.56 2.86 -2.23", "H -1.48 -6.64 -0.28", "H 0.24 2.85 -0.33"]}}, "orbital_levels_from_the_vacuum_eV": {"about": "A thin slab's edges differ from a thick crystal's, and may be those of either face. An empty level within 1.2 eV of the vacuum is left out.", "r²SCAN+rVV10": {"clean_slab_over_the_whole_zone": {"highest_filled": -8.31, "lowest_empty": -1.59}, "free_adsorbate": {"highest_filled": -6.09}, "with_the_adsorbate_on_the_mesh": {"highest_filled": -6.75, "lowest_empty": -1.43, "shares_of_those_on_the_adsorbate": [0.9, 0.1]}}, "HSE06": {"clean_slab_over_the_whole_zone": {"highest_filled": -9.17, "lowest_empty": -1.4}, "free_adsorbate": {"highest_filled": -6.65}, "with_the_adsorbate_on_the_mesh": {"highest_filled": -7.29, "lowest_empty": -1.23, "shares_of_those_on_the_adsorbate": [0.9, 0.12]}}}, "runs_below": "They are those on the slab with its adsorbate, and any that ran out of memory. The references' had like inputs, and are left out with their warnings. The first steps were stopped after six on purpose, which the DFT code can call a failure.", "run_times": ["relaxations with a learned potential, and not DFT (124 atoms): 47 s on one shared H100.", "search for poses with the learned potential PET-MAD-S 1.6.0 and D3 (124 atoms): 1,831 s on 16 vCPUs (AMD EPYC).", "r²SCAN+rVV10 first steps from several poses in the DFT code, 3 runs (124 atoms): 186 to 455 s each on 8 vCPUs (AMD EPYC, Intel Xeon).", "r²SCAN+rVV10 relaxation, 5 runs (124 atoms): 49 to 366 s each on 8 vCPUs (AMD EPYC).", "r²SCAN+rVV10 single point, 3 runs (124 atoms): 135 to 356 s each on 8 vCPUs (AMD EPYC).", "rev-vdW-DF2 and RPBE single points (124 atoms): 69 s on 8 vCPUs (AMD EPYC).", "HSE06 single point (124 atoms): 11 s on one H200.", "ωB97M-V single point (124 atoms): 19 s on one H200."]}